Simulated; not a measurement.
{"formula": "Sr4As2O", "space_group": "I4/mmm", "property": "point defect", "of": {"defect": "interstitial O"}, "method": {"name": "HSE06 supercell at one k-point, with the atoms held where r²SCAN+rVV10 left them after a search in PBEsol, and corrected for its size", "program": "VASP 6.6.1, with our DFT code for the band gap and the permittivities, and pydefect 0.10.1 for the correction"}, "notes": ["Charges from 0 to −2 were calculated, in a supercell of 56 atoms whose images lie 9.7 Å apart. There, at one mean-value k-point, away from Γ, VASP relaxed nine defect structures with PBEsol, and then, with r²SCAN+rVV10, the best at each charge that the defect held. A relaxation stops, often at its first step in the second functional, once it is predicted to gain under 4 meV more in the first or 8 meV in the second, and that gain is counted. One that runs out of steps may have up to 50 meV left. The size correction (after Kumagai and Oba) uses a static permittivity of 25 to 44 by axis.", "Only its likeliest places were calculated, so a lower one may have been missed. Only the nearest neighbours are listed, so longer bonds may be left out.", "The remaining notes are on the crystal's structure and ground state.", "The gap in r²SCAN+rVV10 is typically 20 to 30% too narrow, by our tests."], "structure": {"cell": {"a": 4.827, "c": 16.284}, "sites": [["Sr", "4c", 0, 0.5, 0], ["Sr", "4e", 0, 0, 0.1731], ["As", "4e", 0, 0, 0.364], ["O", "2a", 0, 0, 0]], "relaxed_in": "r²SCAN+rVV10", "starting_structure": "a calculated one from the Materials Project"}, "values": {"host_band_gap_eV": 1.83, "stable_charges": [0, -2], "further_charges_may_be_stable": true, "transition_levels": [{"charges": "0/-2", "above_valence_band_eV": 0.85, "below_conduction_band_eV": 0.98}]}, "ground_state": {"method": "r²SCAN+rVV10", "program": "our DFT code", "energy_above_hull_meV_per_atom": 0, "magnetic_order": "none"}, "notes_on_the_results": {"notes": ["VASP then ran HSE06 on four of the defect's structures and on the perfect cell, with the atoms held. Those are the states that were stable in r²SCAN or might become so, and the hybrid hasn't tested any other charge. The valence-band top is the perfect cell's highest level, moved by r²SCAN's step from its k-point to the true top, and the gap of 1.8 eV is HSE06's by our DFT code.", "As the Fermi level rises through the gap, the defect's charge goes from 0 to −2. (0/−2) lies 0.85 eV above the valence-band top and 0.98 eV below the conduction-band bottom. It takes more than one electron at once (negative U), and there the charge −1 lies 0.37 eV higher. No positive state was found to be stable in the gap.", "Counting from the valence-band top, the study from r²SCAN+rVV10's energies, in the same gap, has (0/−2) at 0.76 eV.", "At a charge of −2, it has 4 Sr at 2.33 Å. At a charge of 0, it has 1 As at 1.87 Å.", "No run was made at a positive charge, since the search stops where PBEsol shows no level of the defect's own for more holes, so such a state isn't ruled out."], "on_the_method": {"known_error": "This sort of defect wasn't checked systematically, but donors' levels deeper than 0.1 eV were 0.3 eV from measured ones on average, and anion vacancies' 0.5 eV."}}, "run_times": {"this_property": ["Our DFT code, r²SCAN single point, 2 runs (7 atoms): 6 s (75 k-points) and 7 s (243 k-points) on 4 vCPUs (AMD EPYC).", "Our DFT code, r²SCAN single point with band energies, 2 runs (7 atoms, 75 k-points): 6 s (bands at 6 k-points) and 13 s (bands at 39 k-points) on 4 vCPUs (AMD EPYC).", "Our DFT code, HSE06 single point with band energies (7 atoms, 75 k-points, bands at 1 k-point): 24 s on 16 vCPUs (AMD EPYC).", "Our DFT code, r²SCAN single point with band energies (7 atoms, 147 k-points, bands at 4 k-points): 8 s on 4 vCPUs (AMD EPYC).", "Our DFT code, r²SCAN DFPT Γ-point phonons, permittivity and Born charges with their ground state (7 atoms, 72 k-points, further k-points of its own for the field's response): 18 s on 16 vCPUs (AMD EPYC).", "Our DFT code, r²SCAN DFPT Γ-point phonons with their ground state (7 atoms, 392 k-points): 32 s on 16 vCPUs (AMD EPYC).", "pydefect, finite-size charge corrections, 15 runs: 2 to 4 s each on 4 vCPUs (AMD EPYC), summing to 44 s.", "Its runs, timed or not, include those on the perfect crystal, and the semilocal search for the defect's structures."]}}